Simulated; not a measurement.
{"formula": "MnCmGeO5", "space_group": "P-1", "property": "relaxed structure and formation energy", "method": {"name": "r²SCAN+U (U = 1.7 eV on Mn)", "program": "dft", "known_error": "On oxides and halides with a U in our tests, it missed measured formation enthalpies by 0.03 eV per atom and volumes by 1% on average."}, "notes": ["DFT took every step of the relaxation. No distortion of lower symmetry was looked for, except any that an order of spins or orbitals brings, so the crystal may be unstable against one.", "The values with spin–orbit coupling rest on a further run, with no atom moved and the spins started along c. All the others leave it out. With Pa to Cm we haven't tested the coupling's effect on the formation energy against measurement, and it can differ much between functionals and between programs.", "The hull is built from a list of measured and predicted phases of these elements, in the same method. Most of those were relaxed by a learned potential and then loosely by DFT, which in a few left the potential's cell as it was.", "The energies of the metals with a U, and of O₂, F₂ and Cl₂, each have a shift that is fitted to measured formation enthalpies.", "The density takes Cm's mass number as 247.", "A label such as Mn1 counts that element's sites, in the structure's order.", "Our list of phases has no other structure of this formula, so none was compared.", "Nearly all the compounds of Cm from which the hull is built are copies of like elements' compounds, so a missing competing phase is likelier than usual.", "Curium has no stable isotope, so this crystal is radioactive.", "In our tests on oxides, the gap in r²SCAN with a U missed measured ones by 0.5 eV on average, and was about as often too wide as too narrow.", "With spin–orbit coupling a gap in r²SCAN+U is usually too narrow, so it needn't be nearer the real one than the gap without.", "r²SCAN+U can choose the wrong magnetic order, or give one to a crystal that really has none."], "caution": "Some of these results are doubtful; see the notes after them.", "structure": {"cell": {"a": 5.615, "b": 5.745, "c": 6.942, "alpha": 106.67, "beta": 98.96, "gamma": 107.61}, "sites": [["Mn", "1a", 0, 0, 0], ["Mn", "1b", 0, 0, 0.5], ["Cm", "2i", 0.3499, 0.6935, 0.2199], ["Ge", "2i", 0.3061, 0.6608, 0.7343], ["O", "2i", 0.0554, 0.6647, 0.8598], ["O", "2i", 0.0715, 0.9172, 0.2387], ["O", "2i", 0.2755, 0.3468, 0.5823], ["O", "2i", 0.3263, 0.8631, 0.5881], ["O", "2i", 0.4221, 0.2546, 0.0556]], "relaxed_in": "r²SCAN+U (U = 1.7 eV on Mn)", "before_relaxation": {"source": "a guess, made by putting other elements into another crystal's structure, with its cell estimated from like compounds, by learned potentials and a fit to DFT's volumes", "space_group": "P-1", "cell": {"a": 5.599, "b": 5.725, "c": 6.932, "alpha": 106.59, "beta": 99.09, "gamma": 107.48}, "sites": [["Mn", "1a", 0, 0, 0], ["Mn", "1b", 0, 0, 0.5], ["Cm", "2i", 0.3502, 0.6956, 0.2217], ["Ge", "2i", 0.3073, 0.6623, 0.7389], ["O", "2i", 0.0531, 0.6608, 0.863], ["O", "2i", 0.0832, 0.9254, 0.2424], ["O", "2i", 0.2814, 0.3469, 0.5902], ["O", "2i", 0.3257, 0.8633, 0.5896], ["O", "2i", 0.423, 0.2565, 0.049]]}}, "values": {"formation_energy_eV_per_atom": -2.551, "energy_above_hull_meV_per_atom": 0, "band_gap_eV": 1.48, "gap_is_direct": false, "least_direct_gap_eV": 1.6, "density_g_per_cm3": 7.66, "volume_Å3_per_atom": 12.32, "magnetic_order": "ferrimagnetic", "kind_of_order_is_decided_in_this_method": false, "net_moment_μB_per_formula_unit": 3.0, "formation_energy_with_spin_orbit_eV_per_atom": -2.54, "band_gap_with_spin_orbit_eV": 1.37, "dimensions_of_bonding": 3, "is_polar": false, "nearest_neighbours_Å": {"Ge–O": 1.74, "Mn–O": 1.87, "Cm–O": 2.3}, "neighbours": {"Mn1 and Mn2": "6 O (4 at 1.87 to 2.03 and 2 at 2.27 to 2.28 Å) [MnO₆ octahedron, uneven bonds, angles 83 to 97°]", "Cm": "8 O at 2.30 to 2.71 Å", "Ge": "4 O (1 at 1.74, 1 at 1.75 and 2 at 1.77 Å) [GeO₄ tetrahedron, angles 102 to 118°]", "O1 and O4": "1 Ge at 1.74 to 1.77 Å, 1 Mn at 2.03 to 2.27 Å and 2 Cm at 2.42 to 2.71 Å", "O2": "2 Mn at 1.87 and 1.88 Å (136° apart) and 1 Cm at 2.30 Å", "O3": "1 Ge at 1.75 Å, 1 Mn at 1.97 Å (Ge–O–Mn 133°) and 1 Cm at 2.44 Å", "O5": "1 Ge at 1.77 Å, 1 Mn at 2.28 Å and 2 Cm at 2.50 and 2.63 Å"}, "shortest_distances_of_other_pairs_Å": {"Cm–Ge": 3.25, "Mn–Ge": 3.33, "Mn–Cm": 3.46, "Mn–Mn": 3.47, "Ge–Ge": 3.88}, "lowest_mixture_of_other_formulas": [{"formula": "Cm2Ge2O7", "space_group": "P-1", "share_of_atoms": 0.55, "formation_energy_eV_per_atom": -2.778, "structure_is_by_analogy": true}, {"formula": "Mn2CmO5", "space_group": "Pbam", "share_of_atoms": 0.2, "formation_energy_eV_per_atom": -2.572, "structure_is_by_analogy": true}, {"formula": "Mn3O4", "space_group": "I4_1/amd", "share_of_atoms": 0.175, "formation_energy_eV_per_atom": -2.061}, {"formula": "GeO2", "space_group": "P4_2/mnm", "share_of_atoms": 0.075, "formation_energy_eV_per_atom": -1.917, "structure_is_from": "the Materials Project"}], "energy_above_that_mixture_meV_per_atom": -5}, "notes_on_the_results": {"notes": ["Through its 6 O, Mn1 shares edges with 4 Cm, and corners with 2 Mn (Mn–O–Mn 136°), 2 Cm and 4 Ge. Through its 6 O, Mn2 shares edges with 4 Cm, and corners with 2 Mn (Mn–O–Mn 136°) and 4 Ge. Through its 8 O, Cm shares edges with 4 Mn, 3 Cm and 2 Ge, and corners with 1 Mn and 3 Ge. Through its 4 O, Ge shares edges with 2 Cm, and corners with 4 Mn and 3 Cm.", "The formation energy is relative to Mn's fitted energy, antiferromagnetic distorted double hcp Cm, diamond Ge and O₂'s fitted energy.", "The relaxed crystal is itself among the listed phases, one built by analogy with a form of PrMnGeO₅.", "The magnetic order is undecided, since the lowest states are too close to rank with confidence.", "The gap depends on the order: in r²SCAN+U and on the same k-points, another state, with opposed spins and no net moment, has a gap that is 0.16 eV wider.", "Occupations of the d shells' natural orbitals, out of 1 for each spin, with U = 1.7 eV on Mn: Mn1, majority 1.00, 0.99 × 2, 0.98, 0.46 and minority 0.24, 0.12, 0.10, 0.08, 0.04; Mn2, majority 1.00, 0.99 × 2, 0.98, 0.45 and minority 0.25, 0.13, 0.10, 0.07, 0.05.", "The electrons with a U may settle in several states, and this is the lowest that a search found in this cell.", "The band gap is indirect, from the zone-boundary point k = (0.5, 0, 0) to the zone-boundary point k = (0.5, −0.5, 0). Both edges of the gap belong to the minority spin. The least direct gap within one spin lies at Γ. Here k is in the reciprocal axes of the conventional cell."]}, "run_times": {"relaxation_and_ground_state": ["r²SCAN+U single point, 12 runs (16 atoms, spin-polarised): from 47 s (36 k-points, light settings) to 2.7 min (48 k-points, light settings) on 4 vCPUs (Intel Xeon), summing to 20 min.", "r²SCAN+U single point, 16 runs (spin-polarised): from 15 s (32 atoms, 24 k-points, light settings) to 3.3 min (32 atoms, 120 k-points) on 16 vCPUs, summing to 13 min.", "r²SCAN+U search for the lowest filling of the orbitals, 2 runs (16 atoms, 18 k-points, spin-polarised, light settings): 35 to 89 s each on 4 vCPUs (Intel Xeon).", "r²SCAN+U relaxation, 2 runs (spin-polarised): 1.9 min (16 atoms, 48 k-points, 7 steps) and 12 min (32 atoms, 120 k-points, 5 steps) on 16 vCPUs (Intel Xeon).", "r²SCAN+U single point with band energies, 4 runs (16 atoms, spin-polarised): from 23 s (36 k-points, bands at 18 k-points) to 2.1 min (240 k-points, bands at 186 k-points) on 16 vCPUs (Intel Xeon), summing to 5.9 min.", "r²SCAN+U+SOC single point with band energies, 2 runs (16 atoms, 36 k-points): 2.5 min (bands at 18 k-points) and 15 min (with a search for the band edges over many further k-points) on 16 vCPUs (Intel Xeon).", "Together these used 15 vCPU-hours."]}}